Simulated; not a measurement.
{"title": "The residual resistivity of WC (WC type) with vacancies on sites of C, 2.9 for each 100 of all its sites, which is 6% of its C sites", "composition, at.%": {"W": 51.5, "C": 48.5}, "the perfect crystal": "WC (WC type), P-6m2 (187)", "series": ["The residual resistivity of WC (WC type) with vacancies on sites of C", "The residual resistivity of WC (WC type) with defects, about 3 for each 100 of all the crystal's sites", "The residual resistivity of carbides with vacancies on sites of C, about 3 for each 100 of all the crystal's sites"], "method": "The Kubo–Greenwood formula, summed by our own script on the levels and velocities of plane-wave PAW DFT in VASP 6.6.1, in r²SCAN, PBEsol and LDA, all on structures that PBEsol relaxed at 520 eV on 2×2×2 k-points. Each method has one self-consistent run on each cell, on 8 other inequivalent k-points, at 400 eV, with a Gaussian smearing of 0.1 eV and the PBE PAW datasets C and W. The runs have no spin, and no moments were tried. A periodic cell conducts perfectly by itself, so each one's conductivity, as a mean over directions, was summed with an added scattering rate η of 0.1 to 0.5 eV (a Lorentzian's half width), and fitted to 1/(ρ + aη) + cη. The result is the cells' mean ρ, and the extrapolation is our own. The atoms are at rest, so it leaves out phonons, as well as grain boundaries, surfaces, spin–orbit coupling and localisation beyond the cell.", "structures found by": "Three supercells of different shapes each had 102 W and 102 C sites. In each, 6 random C atoms were taken out. Each cell was shaken and relaxed on the learned potential PET-MAD, and PBEsol then relaxed its atoms and its cell. The disorder is frozen in, and wasn't annealed. We didn't calculate whether the crystal would hold so much, or would hold it in this form, so a real film may instead have other defects, clusters or a second phase.", "our tests": "We compared about 680 of our results with about 3 defects for each 100 sites, in PBEsol, with the dilute limit by another method and program, which they needn't match exactly. In hosts with ample carriers, about 530 defects with no spin gave a median of 0.99 times that limit, with four fifths between 0.78 and 1.22 times, and all between 0.3 and 2.5. Another 70 weak scatterers, whose limit is under 5 µΩ·cm, gave 0.8 to 2.3 times, and 34 that were run with spin 0.2 to 1.9. In semimetals and other hosts with few carriers, 46 gave 0.1 to 3.3 times. That leaves out the cases that we call unresolved and ten whose guests lay in another place, and no larger amount was compared. The functionals share these errors, so their spread is no bound on them.", "lab check": "This method narrowly passed its lab check on crystals. r²SCAN (or PBEsol, for three with moments) was off by a factor of 1.32 on average, where our limit for passing is 1.35, against the measured residual resistivities of 21 crystals with 2 to 26% of vacancies or solutes. It gave 0.6 to 1.3 times the measured value, but 3.5 times for one nitride whose perfect crystal is unstable. It put in the right order all ten pairs that differ only in amount, and whose measured values differ by over 20%. None had interstitials or exchanged atoms, and none was of NiAl, TiN, Ru, Mo, Rh or Ir.", "doubts": ["Some of these results are doubtful; see the notes after them."], "results": {"r²SCAN": {"the residual resistivity, in µΩ·cm": 54.6, "the same from each cell alone, µΩ·cm": [41.5, 38.8, 83.4], "the same from η of 0.2 to 0.6 eV, µΩ·cm": 88.3, "the same for the perfect crystal, which should give zero, µΩ·cm": 1.4, "states at the Fermi level, per eV and atom": 0.19, "the perfect crystal's states there": 0.12}, "PBEsol": {"the residual resistivity, in µΩ·cm": 60.4, "the same from each cell alone, µΩ·cm": [46.1, 44.9, 90.1], "the same from η of 0.2 to 0.6 eV, µΩ·cm": 96.7, "the same for the perfect crystal, which should give zero, µΩ·cm": 1.1, "states at the Fermi level, per eV and atom": 0.22, "the perfect crystal's states there": 0.15}, "LDA": {"the residual resistivity, in µΩ·cm": 56.9, "the same from each cell alone, µΩ·cm": [46.0, 41.1, 83.6], "the same from η of 0.2 to 0.6 eV, µΩ·cm": 91.3, "the same for the perfect crystal, which should give zero, µΩ·cm": 0.9, "states at the Fermi level, per eV and atom": 0.22, "the perfect crystal's states there": 0.16}}, "the methods' range, as % of their mean": 10, "the resistivity over the number of defects for each 100 of all the sites, µΩ·cm": {"r²SCAN": 19, "PBEsol": 21, "LDA": 19}, "the relaxed cells, in PBEsol": {"density, g/cm³": 15.8, "the perfect crystal's density, g/cm³": 15.8, "swelling over the perfect crystal with as many sites, % by volume (unsure by 0.5 points or more)": -0.4, "the largest principal strain of any cell against the perfect crystal, at equal volumes, % (unsure by up to 2 points)": 0.4, "rms move of the atoms from their sites, Å": 0.02, "shortest and typical distance from an atom of the first element to the nearest of the second, Å": {"C–C": [2.82, 2.83], "C–W": [2.16, 2.17], "W–W": [2.79, 2.82]}}, "the first cell": {"vectors, Å": [[8.668, 0.0, -8.495], [5.78, 10.014, 5.665], [7.223, -7.509, 8.494]], "atoms, Å": [["C", 15.91, -5.81, 1.41], ["C", 14.43, -3.31, -1.42], ["C", 4.33, -0.84, 4.25], ["C", 10.11, -5.84, 7.08], ["C", 2.87, 1.7, 1.42], ["C", 11.54, 1.67, -4.24], ["C", 8.67, -3.33, 4.25], ["C", 8.66, -3.33, 7.08], ["C", 7.22, -0.84, 1.41], ["C", 7.22, -0.83, 4.25], ["C", 7.18, -0.84, 7.08], ["C", 13.01, -5.84, 4.25], ["C", 5.79, 1.69, -1.41], ["C", 5.78, 1.67, 1.42], ["C", 5.78, 1.67, 4.25], ["C", 14.43, 1.64, -1.41], ["C", 4.3, 4.18, 1.42], ["C", 4.33, 4.18, 4.25], ["C", 18.81, -0.81, 4.25], ["C", 11.56, -3.32, 4.24], ["C", 11.59, -3.32, 7.08], ["C", 10.12, -0.84, -1.42], ["C", 10.12, -0.85, 1.42], ["C", 10.11, -0.83, 4.25], ["C", 10.11, -0.84, 7.08], ["C", 10.11, -0.87, 9.91], ["C", 8.67, 1.66, -4.25], ["C", 8.65, 1.68, -1.41], ["C", 8.66, 1.66, 1.42], ["C", 8.67, 1.67, 4.25], ["C", 8.67, 1.66, 7.08], ["C", 17.34, 1.67, 1.42], ["C", 7.22, 4.17, 1.41], ["C", 7.22, 4.18, 4.25], ["C", 7.22, 4.16, 7.08], ["C", 12.99, -0.84, 9.91], ["C", 5.76, 6.7, 4.25], ["C", 14.44, 6.67, -1.42], ["C", 14.45, -3.34, 1.42], ["C", 14.45, -3.32, 4.25], ["C", 12.99, -0.86, 1.42], ["C", 13.01, -0.84, 4.25], ["C", 13.02, -0.86, 7.08], ["C", 11.56, 1.64, -1.41], ["C", 11.55, 1.67, 1.42], ["C", 11.56, 1.67, 4.25], ["C", 11.56, 1.66, 7.08], ["C", 11.56, 1.66, 9.92], ["C", 10.12, 4.18, -4.24], ["C", 10.09, 4.17, -1.41], ["C", 10.12, 4.18, 1.42], ["C", 10.12, 4.18, 4.25], ["C", 10.12, 4.17, 7.08], ["C", 10.11, 4.17, 9.91], ["C", 15.89, -0.86, 7.08], ["C", 8.67, 6.68, 1.42], ["C", 8.67, 6.68, 4.25], ["C", 8.66, 6.68, 7.08], ["C", 11.56, -3.34, -4.25], ["C", 7.2, 9.19, 4.25], ["C", 1.44, -0.82, 1.41], ["C", 15.9, -0.86, 1.41], ["C", 15.9, -0.84, 4.25], ["C", 14.45, 1.65, 1.41], ["C", 14.46, 1.67, 4.25], ["C", 14.46, 1.67, 7.08], ["C", 14.45, 1.67, 9.91], ["C", 13.0, 4.17, -1.41], ["C", 13.01, 4.16, 1.42], ["C", 13.03, 4.19, 4.25], ["C", 13.02, 4.17, 7.08], ["C", 13.02, 4.17, 9.91], ["C", 7.21, -5.87, 7.08], ["C", 11.56, 6.67, -1.41], ["C", 11.56, 6.68, 1.42], ["C", 11.59, 6.68, 4.25], ["C", 5.78, -3.33, 1.41], ["C", 5.77, -3.35, 4.24], ["C", 10.12, 9.18, 1.42], ["C", 4.34, -0.83, -1.41], ["C", 4.33, -0.83, 1.41], ["C", 17.36, 1.67, 4.25], ["C", 17.34, 1.67, 7.08], ["C", 15.89, 4.17, 1.41], ["C", 15.89, 4.19, 4.24], ["C", 15.92, 4.19, 7.08], ["C", 10.13, -5.83, 4.25], ["C", 14.46, 6.68, 1.42], ["C", 8.7, -3.33, 1.41], ["C", 13.0, 9.18, -1.42], ["C", 7.22, -0.84, -4.24], ["C", 7.24, -0.85, -1.42], ["C", 18.79, 4.15, 4.24], ["C", 12.98, -5.81, 1.41], ["C", 11.54, -3.32, -1.43], ["C", 10.12, -0.83, -4.25], ["W", 8.66, 0.01, -8.47], ["W", 5.78, -5.01, 5.65], ["W", 4.33, -2.5, 2.82], ["W", 10.11, -7.51, 5.66], ["W", 2.89, 0.01, 0.0], ["W", 2.89, 0.01, 2.82], ["W", 8.68, -5.0, 2.83], ["W", 8.67, -5.0, 5.66], ["W", 8.66, -5.0, 8.46], ["W", 7.24, -2.5, 0.02], ["W", 7.23, -2.5, 2.82], ["W", 7.21, -2.5, 5.66], ["W", 5.78, 0.0, -5.66], ["W", 5.78, 0.0, -2.83], ["W", 5.78, 0.0, 0.0], ["W", 5.77, 0.0, 2.83], ["W", 5.77, 0.0, 5.64], ["W", 4.33, 2.52, 0.0], ["W", 4.32, 2.51, 2.83], ["W", 11.56, 5.01, -5.63], ["W", 11.56, -4.99, -0.04], ["W", 11.57, -4.99, 2.84], ["W", 11.56, -4.99, 5.66], ["W", 10.13, -2.49, -2.86], ["W", 10.11, -2.49, -0.01], ["W", 10.11, -2.49, 2.85], ["W", 10.11, -2.5, 5.67], ["W", 10.1, -2.51, 8.47], ["W", 8.67, 0.0, -5.67], ["W", 8.67, -0.01, -2.83], ["W", 8.67, -0.01, 0.0], ["W", 8.67, 0.0, 2.84], ["W", 8.66, 0.0, 5.66], ["W", 8.66, -0.01, 8.49], ["W", 7.22, 2.51, -2.84], ["W", 7.22, 2.5, 0.03], ["W", 7.22, 2.51, 2.84], ["W", 7.22, 2.5, 5.67], ["W", 5.78, 5.01, 0.03], ["W", 5.78, 5.01, 2.84], ["W", 5.78, 5.01, 5.66], ["W", 14.45, -5.0, 0.0], ["W", 14.45, -5.0, 2.83], ["W", 13.0, -2.52, -2.86], ["W", 12.98, -2.52, -0.01], ["W", 13.01, -2.51, 2.85], ["W", 13.0, -2.5, 5.64], ["W", 11.56, 0.0, -2.85], ["W", 11.55, -0.01, 0.03], ["W", 11.56, -0.01, 2.84], ["W", 11.56, 0.0, 5.67], ["W", 11.56, 0.0, 8.49], ["W", 11.56, 0.0, 11.3], ["W", 10.11, 2.51, -5.64], ["W", 10.1, 2.51, -2.82], ["W", 10.1, 2.5, 0.01], ["W", 10.11, 2.51, 2.84], ["W", 10.11, 2.5, 5.66], ["W", 10.12, 2.5, 8.49], ["W", 15.9, -2.5, 5.65], ["W", 8.67, 5.01, 0.03], ["W", 8.67, 5.01, 2.84], ["W", 8.67, 5.01, 5.66], ["W", 8.67, 5.01, 8.49], ["W", 7.22, 7.52, 2.84], ["W", 7.21, 7.52, 5.66], ["W", 15.88, -2.5, -0.03], ["W", 15.9, -2.51, 2.86], ["W", 14.43, -0.01, 0.03], ["W", 14.45, -0.01, 2.83], ["W", 14.45, -0.01, 5.66], ["W", 14.45, -0.01, 8.49], ["W", 12.99, 2.49, -2.82], ["W", 13.0, 2.49, 0.01], ["W", 13.01, 2.5, 2.84], ["W", 13.01, 2.51, 5.66], ["W", 13.0, 2.5, 8.49], ["W", 13.0, 2.51, 11.3], ["W", 11.56, 5.0, -2.82], ["W", 11.56, 5.0, 0.0], ["W", 11.57, 5.01, 2.84], ["W", 11.57, 5.01, 5.66], ["W", 11.56, 5.0, 8.49], ["W", 10.12, 7.51, 0.01], ["W", 10.12, 7.51, 2.84], ["W", 10.12, 7.51, 5.66], ["W", 17.35, 0.0, 2.83], ["W", 17.35, 0.0, 5.67], ["W", 15.89, 2.49, 0.0], ["W", 15.89, 2.5, 2.83], ["W", 15.9, 2.51, 5.66], ["W", 15.9, 2.51, 8.49], ["W", 14.45, 5.01, 0.0], ["W", 14.45, 5.01, 2.81], ["W", 14.46, 5.01, 5.69], ["W", 13.0, 7.51, -2.81], ["W", 13.01, 7.51, 0.0], ["W", 13.01, 7.51, 2.82], ["W", 18.78, 2.5, 2.81], ["W", 18.78, 2.51, 5.69], ["W", 17.33, 5.01, 2.82], ["W", 15.89, 7.51, 0.0]]}, "notes_on_the_results": {"doubts": ["In r²SCAN, PBEsol and LDA the cells differ so much that the value is over 15% unsure.", "In r²SCAN, PBEsol and LDA a higher range of η moves the value by over 20%."]}, "run_times": ["relaxations with the learned potential PET-MAD, and not DFT, 4 runs (198 to 204 atoms): 20 to 37 s each on 4 vCPUs (Intel Xeon).", "PBEsol relaxation, in VASP, 4 runs (198 to 204 atoms): 679 to 1,738 s each on 32 vCPUs (AMD EPYC).", "r²SCAN single point with optical matrix elements, in VASP, 6 runs (198 to 204 atoms): 891 to 1,733 s each on 32 vCPUs (AMD EPYC, Intel Xeon).", "PBEsol single point with optical matrix elements, in VASP, 6 runs (198 to 204 atoms): 662 to 1,366 s each on 32 vCPUs (AMD EPYC, Intel Xeon).", "LDA single point with optical matrix elements, in VASP, 6 runs (198 to 204 atoms): 666 to 1,391 s each on 32 vCPUs (AMD EPYC, Intel Xeon)."]}